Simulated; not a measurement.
{"material": "amorphous Si₆₀N₄₀ at 2.467 g/cm³", "nominal_atomic_percent": {"N": 40.0, "Si": 60.0}, "how_its_cells_were_made": "Learned potentials (NEPs) cooled 6 melts of about 100 atoms (starting temperature 3400 to 3800 K) at 6.2 to 25 K/ps, at the stated density. Of several coolings of each, the amorphous one of lowest energy was annealed by the learned potential PET-MAD. The amorphous ones were 6 from NEP89. VASP, in r²SCAN+rVV10 without spin, then relaxed each glass's atoms at 0 K. Springs hindered gas molecules from forming while it was hot. The density is an input. So fast a quench leaves far more dangling bonds than a real film has, and the composition may really crystallise or unmix.", "cell": "Number 2 of 6. One cell's values scatter about the glass's.", "atoms_in_the_cell": {"N": 40, "Si": 60}, "structure": {"method": "A learned potential's quench, last relaxed in r²SCAN+rVV10 by our DFT code.", "cubic_cell_side_angstrom": 11.476, "positions_angstrom": {"N": [[2.72, 7.38, 2.24], [2.73, 9.59, 0.4], [1.9, 6.66, 4.8], [6.17, 10.1, 4.62], [7.45, 6.76, 0.57], [2.09, 10.41, 9.34], [3.81, 8.24, 9.69], [0.02, 9.85, 0.85], [5.04, 5.64, 2.05], [0.22, 9.18, 6.77], [4.03, 5.56, 6.47], [8.38, 5.94, 9.47], [10.8, 10.87, 3.39], [5.58, 5.34, 10.28], [2.8, 8.13, 6.91], [0.02, 5.34, 3.58], [5.01, 8.06, 0.66], [1.26, 1.31, 4.89], [6.59, 7.9, 2.96], [1.94, 11.24, 2.53], [0.05, 8.09, 3.11], [10.87, 10.68, 9.81], [9.15, 8.78, 1.94], [9.13, 6.88, 3.91], [2.13, 9.34, 4.5], [5.57, 7.83, 7.46], [3.42, 2.28, 6.58], [4.25, 9.53, 2.85], [0.88, 8.05, 10.26], [1.34, 4.11, 5.88], [4.81, 3.5, 8.22], [10.14, 6.34, 1.33], [4.77, 7.43, 4.95], [9.65, 8.14, 10.67], [4.34, 0.58, 8.75], [10.9, 6.36, 6.11], [3.87, 0.24, 4.55], [6.63, 8.14, 9.88], [1.41, 0.61, 11.36], [2.44, 11.03, 6.73]], "Si": [[1.67, 7.87, 3.61], [2.36, 8.97, 10.27], [5.92, 2.01, 11.06], [2.06, 4.54, 9.16], [10.33, 10.32, 6.73], [11.04, 9.19, 10.76], [8.15, 4.36, 8.63], [3.33, 10.78, 8.19], [0.59, 2.35, 8.54], [7.59, 5.0, 6.36], [6.07, 7.01, 1.59], [0.99, 4.53, 2.33], [8.6, 8.58, 6.73], [1.6, 2.29, 0.32], [5.22, 8.84, 10.6], [9.04, 7.52, 0.71], [7.88, 9.91, 4.92], [0.68, 5.5, 5.19], [0.51, 6.25, 10.05], [5.98, 3.82, 9.45], [1.86, 9.45, 6.22], [4.07, 8.58, 7.98], [7.73, 2.88, 5.28], [11.24, 2.48, 2.28], [9.83, 3.04, 0.36], [9.65, 11.44, 8.77], [3.27, 6.93, 5.73], [9.82, 2.46, 9.38], [10.75, 9.45, 2.35], [4.75, 1.88, 7.66], [5.55, 6.49, 6.29], [0.64, 0.61, 3.36], [5.38, 8.7, 3.92], [6.89, 8.64, 8.24], [5.48, 3.92, 2.01], [6.7, 1.12, 6.63], [6.94, 6.48, 10.39], [7.3, 11.03, 8.43], [11.11, 5.14, 0.5], [2.76, 0.94, 5.69], [10.79, 7.74, 7.17], [1.55, 10.73, 0.94], [5.56, 11.42, 9.95], [3.81, 5.04, 10.86], [3.96, 2.93, 0.52], [9.73, 11.37, 4.69], [0.49, 2.62, 5.93], [6.49, 2.2, 3.36], [9.94, 2.31, 4.67], [8.23, 8.27, 3.33], [3.38, 4.07, 7.18], [0.91, 0.16, 9.74], [3.64, 8.65, 1.51], [10.57, 6.64, 2.97], [5.61, 0.28, 4.67], [3.24, 5.78, 1.68], [9.85, 6.92, 9.38], [9.22, 6.5, 5.58], [3.08, 10.5, 3.61], [7.46, 2.81, 1.2]]}}, "density": {"method": "It's an input.", "g_per_cm3": 2.47}, "pressure": {"method": "The static pressure at that density, in r²SCAN+rVV10 by our DFT code.", "known_error": "It was within 1.5 GPa of VASP's in 19 films. It depends on the quench, and isn't a prediction of a deposited film's stress.", "gpa": -4.8}, "thermal_conductivity": {"method": "Calculated by the harmonic theory of Allen and Feldman, in r²SCAN+rVV10 without spin, by our plane-wave PAW DFT code. That relaxed the cell's atoms again at its volume, to 0.003 eV/Å, and found its force constants by perturbation theory, at 500 eV and the k-point (¼, ¼, ¼). They were interpolated to 4×4×4 wavevectors, with the long-ranged forces of the Born charges. A mode's diffusivity sums its couplings to the others by the heat flux, and we gave that sum's delta function a Gaussian's standard deviation of 1.4 meV, which is four spacings of the lower half of the modes. The modes have Bose–Einstein statistics, and the structure is frozen at every temperature. Anharmonicity, the long free paths of sound waves, any electrons' heat and a film's interfaces are left out.", "known_error": "It failed its check, and can read far too low. For 17 films of silicon nitride, silicon and carbon at room temperature, it gave a median 0.7 of the measured value, and 0.4 to 1.0 for eight in ten. It told them apart no better than one constant does. Hydrogenated silicon came out at a third of the measured value, and a bulk diamond-like carbon at under a tenth. Three carbon films read 0.8 to 1.5 at room temperature, and 0.4 to 0.9 at 100 K.", "cautions": ["Some of these results are doubtful; see the notes after them."], "at_300_k_w_per_m_k": 0.928, "along_x_y_and_z_at_300_k_w_per_m_k": [0.988, 0.872, 0.923], "by_temperature_w_per_m_k": {"100 K": 0.428, "150 K": 0.635, "200 K": 0.772, "250 K": 0.864, "300 K": 0.928, "400 K": 1.01, "500 K": 1.05, "600 K": 1.08}, "notes_on_the_results": {"cautions": ["In this cell, halving or doubling the Gaussian changes the value at 100 K by 14%."]}}, "dielectric_response": {"method": "Perturbation theory in r²SCAN+rVV10 by our DFT code, on a shifted 2×2×2 mesh, with the ions' part from the harmonic modes at Γ. One soft mode can dominate that part in a cell.", "known_error": "These weren't checked against measurements, and defect levels in a quenched cell's gap can inflate them. In 16 cells the electronic constant was a median 7% above that of a method in VASP, and the static one 11%.", "electronic_dielectric_constant": 8.4, "static_dielectric_constant": 13.1, "mean_born_charges_e": {"N": -2.96, "Si": 1.98}}, "run_times": ["r²SCAN+rVV10 relaxation, perturbation theory with a field and Allen–Feldman sums in our DFT code (100 atoms): 691 s on 16 vCPUs (AMD EPYC)."]}